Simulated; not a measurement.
{"formula": "K3Na2LiTeO6", "space_group": "Cc", "property": "refractive index and optical absorption", "method": {"name": "r²SCAN by independent particles, moved to HSE06's gap, without excitons, local fields, phonons or spin–orbit coupling", "program": "dft", "known_error": "In our tests on 54 crystals with direct gaps over 1.2 eV, it missed the refractive index measured below the gap by 3% on average, while Abbe numbers were about a quarter too high, and absorption near the edge was often only half the measured."}, "notes": ["If p, d or f levels of Te form a band edge, spin–orbit coupling mixes them, which can brighten a weak or forbidden transition, though not one that parity forbids, and can shrink the spread between polarisations.", "The remaining notes are on the crystal's structure and ground state.", "The gap in r²SCAN is typically 20 to 30% too narrow, by our tests."], "structure": {"cell": {"a": 9.238, "b": 11.909, "c": 6.761, "beta": 93.7}, "sites": [["K", "4a", 0, 0.0167, 0], ["K", "4a", 0.1476, 0.4598, 0.5343], ["K", "4a", 0.3294, 0.0485, 0.3464], ["Na", "4a", 0.0476, 0.2709, 0.8826], ["Na", "4a", 0.2443, 0.2854, 0.1854], ["Li", "4a", 0.1368, 0.2196, 0.5323], ["Te", "4a", 0.3892, 0.2426, 0.781], ["O", "4a", 0.0025, 0.3799, 0.1805], ["O", "4a", 0.0637, 0.1627, 0.2823], ["O", "4a", 0.2136, 0.1473, 0.7699], ["O", "4a", 0.2771, 0.3673, 0.878], ["O", "4a", 0.3323, 0.2874, 0.507], ["O", "4a", 0.4469, 0.1996, 0.0552]], "relaxed_in": "r²SCAN", "starting_structure": "a measured one from the Crystallography Open Database"}, "values": {"refractive_index_at_long_wavelengths": 1.67, "electronic_permittivity": 2.8, "refractive_index_at_589_nm": 1.7, "refractive_index_at_589_nm_by_polarisation": {"at 41° from a": 1.68, "at 45° from c": 1.7, "along b": 1.71}, "birefringence_at_long_wavelengths": 0.02, "birefringence_at_589_nm": 0.021, "abbe_number": 41, "onset_of_direct_absorption_at_1_per_μm_eV": 4.89, "onset_above_band_gap_eV": 0.74, "onset_of_direct_absorption_at_10_per_μm_eV": 5.46, "direct_absorption_at_589_nm_per_μm": 0, "efficiency_of_an_ideal_solar_cell_0.5_μm_thick_by_direct_absorption_percent": 0.0}, "ground_state": {"method": "r²SCAN", "program": "dft", "energy_above_hull_meV_per_atom": 0, "magnetic_order": "none"}, "notes_on_the_results": {"notes": ["Every transition is moved up by 1.05 eV, which makes the least direct gap 4.18 eV, as in HSE06. The band gap in HSE06 is 4.15 eV, and without phonons nothing is absorbed between the two.", "The transition across r²SCAN's least direct gap, at Γ, is forbidden or nearly so: its Kane energy 2|p|²/m is under 0.01 eV. The first transition at that point whose mean Kane energy is 1 eV or more lies 0.72 eV higher.", "Direct absorption that is under 1 per μm, but can still matter in a thick piece, begins at the least direct gap of 4.18 eV.", "Some polarisation reaches 1 per μm at 4.86 eV, and at 5.03 eV all of them do, a spread of 0.17 eV. The first polarisation lies along b and the last at 47° from a, 90° apart.", "Up to 11 eV, the mean ε₂, smoothed, has peaks of 1.6 at 6.5 eV and 4.5 at 10.1 eV.", "The onsets share the error of HSE06's gap. In our tests on crystals other than halides to which it gave 4 to 6 eV, HSE06 missed 14 measured band gaps by 0.4 eV on average, nearly always too narrow, and 28 edges of absorption by as much, either way."]}, "run_times": {"this_property": ["HSE06 single point with band energies (26 atoms, 16 k-points, bands at 2 k-points): 49 s on 16 vCPUs (AMD EPYC).", "r²SCAN single point with independent-particle optics, 2 runs (26 atoms, 48 k-points): 62 s (1 k-point for the optics, 42 empty bands) and 19 min (79 empty bands) on 4 vCPUs (AMD EPYC).", "Together these used 94 vCPU-minutes."]}}